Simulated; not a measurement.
{"formula": "Ba3ZnON2", "space_group": "P4/mmm", "property": "point defect", "of": {"defect": "O vacancy"}, "method": {"name": "r²SCAN supercell at one k-point, searched from several starting structures in PBEsol, corrected for its size, and set against HSE06's band edges", "program": "VASP 6.6.1, with our DFT code for the band edges and the permittivity, and pydefect 0.10.1 for the correction", "known_error": "Seven anion vacancies' levels were 0.6 eV from measured ones on average; formation energies were 0.5 eV off for Schottky and Frenkel pairs, nearly all in halides, and a like calculation of neutral oxygen vacancies was 0.8 eV off."}, "notes": ["Charges from +2 to 0 were calculated, in a supercell of 56 atoms whose images lie 11.6 Å apart. There, at one mean-value k-point, away from Γ, VASP relaxed five defect structures with PBEsol, and then, with r²SCAN, the best at each charge that the defect held. A relaxation stops, often at its first step in the second functional, once it is predicted to gain under 4 meV more in the first or 8 meV in the second, and that gain is counted. One that runs out of steps may have up to 50 meV left. The size correction (after Kumagai and Oba) uses a static permittivity of 53 to 56 by axis."], "caution": "Some of these results are doubtful; see the notes after them.", "values": {"host_band_gap_eV": 1.29, "stable_charges": [1, 0], "further_charges_may_be_stable": true, "transition_levels": [{"charges": "+1/0", "above_valence_band_eV": null, "below_conduction_band_eV": null}], "formation_energy_with_fermi_level_at_valence_band_top_eV": {"+1": -0.35, "0": 0.94}, "formation_energy_with_fermi_level_in_mid_gap_eV": 0.3, "growth_for_these_energies": {"favours_the_defect": "most", "chemical_potentials_from_elements_at_0_K_eV": {"O": -5.13}, "in_equilibrium_with": ["the phases into which the crystal would decompose, in its place", "solid BaO from the Materials Project", "solid Ba₂ZnN₂ from the Materials Project", "solid Ba₁₂N₇ from our own calculations", "solid BaZn₅ from the Materials Project"]}, "unpaired_electrons": {"+1": 1, "0": 0}}, "structure": {"cell": {"a": 4.107, "c": 9.167}, "sites": [["Ba", "1a", 0, 0, 0], ["Ba", "2h", 0.5, 0.5, 0.2818], ["Zn", "1b", 0, 0, 0.5], ["O", "1c", 0.5, 0.5, 0], ["N", "2g", 0, 0, 0.3011]], "relaxed_in": "r²SCAN", "starting_structure": "a calculated one from the Materials Project"}, "ground_state": {"method": "r²SCAN", "program": "our DFT code", "energy_above_hull_meV_per_atom": 9, "magnetic_order": "none"}, "notes_on_the_results": {"notes": ["Aligned by the mean electrostatic potential, HSE06's valence-band top lies 0.48 eV below r²SCAN's, and its conduction-band bottom 0.21 eV above r²SCAN's, whose gap is 0.60 eV with the supercell's settings. Unless it is said below, a deep level stays put while those edges move, so its depth changes by that edge's shift.", "It isn't clear whether one of its orbitals shifts with a band edge from r²SCAN to HSE06, which leaves its donor level, its acceptor level and its level (+2/+1) unsettled.", "At a charge of +2, its 6 nearest Ba (at first 2.58 to 2.90 Å away) move about 0.2 Å outwards. At a charge of +1, with one unpaired electron and 80% of the atoms' spin on six Ba, its 6 nearest Ba (at first 2.58 to 2.90 Å away) move about 0.1 Å outwards. At a charge of 0, its 6 nearest Ba (at first 2.58 to 2.90 Å away) move about 0.1 Å outwards.", "These energies put the crystal 9 meV per atom above its competing phases of other formulas, which is within the functional's error, so it is taken as level with them, which narrows the chemical potentials' range or fixes them.", "No run was made at a negative charge, since the search stops where PBEsol shows no level of the defect's own for more electrons, so such a state isn't ruled out.", "The energy at a charge of +2 turns on whether one of its orbitals shifts with a band edge from r²SCAN to HSE06, so neither that nor its levels are settled. With the Fermi level at the conduction-band bottom, N on O's site and a distant vacancy of N together cost 0.6 eV less, so there this vacancy may turn into such a pair. Whether a charge more positive than +1 is stable isn't known, since that turns on an energy that this method can't give.", "These numbers aren't settled, and are only for information. With the Fermi level at the valence-band top, the formation energy came out at −0.45 eV at a charge of +2. Counted from the valence-band top, the runs put the level (+2/+1) at 0.10 eV and the level (+1/0) at 1.29 eV.", "N₂ and O₂ are taken as no richer than at 1000 K and 1 bar, and all else is at 0 K. With the Fermi level less than 0.35 eV above the valence-band top its energy is below zero, so it would form until it had pushed the Fermi level back.", "The remaining notes are on the crystal's structure and ground state.", "At its size, the gap in r²SCAN is typically 20 to 40% too narrow, by our tests, and can be under half the real one."]}, "run_times": {"this_property": ["Our DFT code, r²SCAN single point (7 atoms, 64 k-points): 7 s on 4 vCPUs (Intel Xeon).", "Our DFT code, HSE06 single point with band energies (7 atoms, 147 k-points, bands at 2 k-points): 57 s on 16 vCPUs (Intel Xeon).", "Our DFT code, r²SCAN single point with band energies (7 atoms, 128 k-points, bands at 4 k-points): 9 s on 4 vCPUs (Intel Xeon).", "Our DFT code, r²SCAN DFPT Γ-point phonons, permittivity and Born charges with their ground state (7 atoms, 256 k-points, further k-points of its own for the field's response): 50 s on 16 vCPUs (AMD EPYC).", "Our DFT code, r²SCAN DFPT Γ-point phonons with their ground state (7 atoms, 968 k-points): 51 s on 16 vCPUs (AMD EPYC).", "pydefect, finite-size charge corrections, 5 runs: 2 s each on 4 vCPUs (AMD EPYC), summing to 10 s.", "Its runs, timed or not, include those on the perfect crystal, and any on an element, but not those behind its hull of competing phases."]}}